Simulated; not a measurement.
{"formula": "Ca3Mg7Zn2", "space_group": "R-3m", "property": "relaxed structure and formation energy", "method": {"name": "r²SCAN", "program": "dft", "known_error": "On alloys and other crystals with few anions or none in our tests, it missed measured formation enthalpies by 0.05 eV per atom and volumes by 1.5% on average. Its competing phases and elements may have used any of our builds. Put on one zero, their energies agreed within 0.13 meV per atom in nine of ten, but about one magnetic run in fifty ended in another state."}, "notes": ["A learned potential took the relaxation's first steps, and DFT finished it. No distortion of lower symmetry was looked for, except any that an order of spins or orbitals brings, so the crystal may be unstable against one.", "The hull is built from a list of measured and predicted phases of these elements, in the same method. Most of those were relaxed by a learned potential and then loosely by DFT, which in a few left the potential's cell as it was.", "The states at the Fermi level are averaged over about 0.1 eV.", "A label such as Ca1 counts that element's sites, in the structure's order.", "The formation energy is relative to fcc Ca, hcp Mg and hcp Zn.", "Our list of phases has no other structure of this formula, so none was compared."], "values": {"formation_energy_eV_per_atom": -0.118, "energy_above_hull_meV_per_atom": 31, "cohesive_energy_eV_per_atom": 1.88, "band_gap_eV": 0.0, "states_at_fermi_level_per_eV_per_atom": 0.59, "unenhanced_sommerfeld_coefficient_mJ_per_K2_per_mol_of_atoms": 1.38, "density_g_per_cm3": 2.3, "volume_Å3_per_atom": 25.37, "magnetic_order": "none", "dimensions_of_bonding": 3, "is_polar": false, "nearest_neighbours_Å": {"Mg–Zn": 2.79, "Mg–Mg": 3.04, "Ca–Zn": 3.52, "Ca–Mg": 3.58}, "neighbours": {"Ca1": "6 Zn at 3.52 Å, 12 Mg at 3.74 Å and 2 Ca at 4.07 Å", "Ca2": "12 Mg (3 at 3.58, 6 at 3.60 and 3 at 3.65 Å) and 4 Ca (3 at 3.76 and 1 at 4.07 Å)", "Mg1": "6 Mg at 3.11 Å and 6 Ca at 3.58 Å [icosahedron]", "Mg2": "2 Zn at 2.79 Å, 5 Mg (2 at 3.04, 2 at 3.07 and 1 at 3.11 Å) and 5 Ca (2 at 3.60, 1 at 3.65 and 2 at 3.74 Å) [icosahedron]", "Zn": "6 Mg at 2.79 Å, 3 Ca at 3.52 Å and 3 Zn at 3.52 Å"}, "lowest_mixture_of_other_formulas": [{"formula": "CaMg2Zn", "space_group": "Cmcm", "share_of_atoms": 0.667, "formation_energy_eV_per_atom": -0.175, "structure_is_from": "OQMD"}, {"formula": "CaMg2", "space_group": "P6_3/mmc", "share_of_atoms": 0.25, "formation_energy_eV_per_atom": -0.131, "structure_is_from": "the Materials Project"}, {"formula": "Mg", "share_of_atoms": 0.083}], "energy_above_that_mixture_meV_per_atom": 31}, "structure": {"cell": {"a": 6.103, "c": 28.323}, "sites": [["Ca", "3a", 0, 0, 0], ["Ca", "6c", 0, 0, 0.1437], ["Mg", "3b", 0, 0, 0.5], ["Mg", "18h", 0.1658, 0.8342, 0.2568], ["Zn", "6c", 0, 0, 0.3336]], "relaxed_in": "r²SCAN", "before_relaxation": {"source": "a calculated one from the Alexandria database", "space_group": "R-3m", "cell": {"a": 6.053, "c": 29.046}, "sites": [["Ca", "3a", 0, 0, 0], ["Ca", "6c", 0, 0, 0.1438], ["Mg", "3b", 0, 0, 0.5], ["Mg", "18h", 0.1658, 0.8342, 0.2558], ["Zn", "6c", 0, 0, 0.3335]]}}, "notes_on_the_results": {"notes": ["No lower state came from starting with parallel or opposed spins."]}, "run_times": {"relaxation_and_ground_state": ["The learned potential PET-MAD, first guess at the structure, which DFT may not use (12 atoms): 11 s on 4 vCPUs (AMD EPYC).", "r²SCAN single point, 8 runs (12 atoms): from 9 s (108 k-points, light settings) to 30 s (108 k-points, spin-polarised, light settings) on 4 vCPUs (AMD EPYC), summing to 2.5 min.", "r²SCAN single point, 3 runs (24 atoms, spin-polarised, light settings): from 13 s (98 k-points) to 19 s (100 k-points) on 16 vCPUs (AMD EPYC), summing to 49 s.", "r²SCAN relaxation, 2 runs (12 atoms): 10 s (320 k-points, 4 steps) and 13 s (196 k-points, 5 steps) on 16 vCPUs (AMD EPYC).", "r²SCAN single point with band energies (12 atoms, 196 k-points, bands at 98 k-points): 13 s on 16 vCPUs (AMD EPYC).", "Together these used 34 vCPU-minutes."]}}